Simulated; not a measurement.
{"material": "amorphous SiO₂/largely crystalline HfO₂ with an oxide layer of 75% Rb and 25% Mg", "family": "dipole layers between amorphous silica and largely crystalline hafnia", "design": {"dopant": "Rb", "codopant": "Mg", "share": 25}, "added_cations_1e14_per_cm2": {"Mg": 1.81, "Rb": 5.44}, "method": "Learned potentials made this structure. NEP89 quenched the two films, and PET-MAD relaxed them, and then, with every mass set to 25 u, melted the middle of the stack at 5000 K, held it at 3200 K for 4.5 ps, cooled it to 1400 K in 9 ps and then to 100 K, and relaxed it. r²SCAN at 500 eV (PAW, Γ point, dipole correction) then relaxed it for up to 12 steps, towards 0.12 eV/Å. Atoms tagged 0 stayed where the potentials put them, and those tagged 2 moved as one body. The undoped stacks' and crystalline oxides' values were calculated beforehand in the DFT code, with the same PAW files. A threshold shift is the vacuum step of a blank, which is the same stack with a layer of HfO₂, less this stack's.", "check_against_measurements": "This method missed its check: for six elements, differences between mean shifts were 0.32 V off, where 0.25 was allowed and predicting no change gives 0.44. That supports a large change's direction, and not its size. The other quantities are unchecked. No measured shift was compared for Rb.", "limits": "There is no silicon channel, gate metal or fixed charge, and the layer was put at the interface by hand. The potentials have no explicit long-range electrostatics. PET-MAD's energies favour large dipoles more than r²SCAN's do, so it probably exaggerates differences between layers. The slab's free faces can set its gap. The melt's height is fixed by an assumed volume for each oxide, which the added thickness mostly repeats.", "note": "This is one small glass. Its step scatters from glass to glass by 0.6 to 1.2 V, depending on the layer, so only the mean of many is a prediction. A state's shares are as the DFT code divides it among the atoms, and another division would give other shares.", "zero_of_the_shifts": "The blank only adds HfO₂ to HfO₂, which should shift nothing, yet its vacuum step lies 0.26 ± 0.05 V from that of the stack with no layer, for an unknown cause. So the zero of these shifts is unsure by about that much, and those from the blank were mostly more negative than the measured ones.", "threshold_shift_of_all_cells_V": {"mean": -1.719, "standard_error": 0.12, "cells": 122, "mean_from_the_stack_with_no_layer": -1.463}, "r2SCAN": {"vacuum_step_hafnia_less_silica_eV": 0.161, "slab_gap_eV": 3.433, "highest_filled_state_shares": {"O": 0.95, "Si": 0.0, "Hf": 0.05, "Rb": 0.0, "Mg": 0.0}, "lowest_empty_state_shares": {"O": 0.55, "Si": 0.09, "Hf": 0.04, "Rb": 0.31, "Mg": 0.02}, "threshold_shift_V": -1.129, "largest_force_left_eV_per_angstrom": 0.391, "dopants": {"Mg": {"effective_coordination_number": 3.73, "oxygen_bond_angstrom": 2.04, "share_of_its_oxygens_on_Si": 0.5, "share_of_its_oxygens_on_Hf": 0.62}, "Rb": {"effective_coordination_number": 5.41, "oxygen_bond_angstrom": 2.898, "share_of_its_oxygens_on_Si": 0.38, "share_of_its_oxygens_on_Hf": 0.75}}, "Si_O_Si_bridges": 44, "oxygens_on_one_Si": 8, "O_O_bonds": 0}, "structure_from_the_learned_potentials": {"cell_angstrom": [10.5, 10.5, 29.0], "elements": "O O O Si O O Si O O Si Si Si O O Si Si O Si O Si O Si Si Si O O Si O Si O O O Si Si O O Si O O Si O O Si O O O O O O O O O O Si O Si Si O O Si O O O O O O O O Si O O O O Hf Hf O O O O O O O O Hf Hf O O Hf O O O Hf O O O O Hf Hf O O O O Hf O Hf O O O Hf O Hf Hf O O O O O Hf Hf Hf O O O Hf Hf O O Hf O Hf O O O Hf O Hf O O O O Hf O Hf O Rb Rb Rb Mg O Rb Rb O Mg Rb O O O", "tags": "0110111100111100010000100000110111010111101111010000110011100111100010102121122122212112121111111122221112222122121112211221221112222211211222111111111111111", "positions_angstrom": [[9.99, 1.163, 5.238], [6.982, 1.128, 10.759], [4.338, 8.863, 13.168], [6.334, 0.602, 7.028], [10.265, 8.234, 9.148], [6.376, 5.386, 12.408], [7.045, 4.011, 11.842], [0.591, 9.418, 11.166], [8.33, 4.993, 7.731], [7.31, 4.896, 8.995], [0.021, 1.846, 9.175], [4.149, 8.377, 9.637], [7.949, 9.157, 10.261], [1.345, 6.905, 10.76], [10.016, 8.405, 7.619], [2.273, 7.023, 6.848], [2.165, 5.665, 5.95], [7.832, 7.616, 10.765], [5.89, 4.426, 8.314], [10.462, 2.546, 6.027], [2.137, 4.033, 8.02], [7.879, 7.685, 5.805], [6.921, 6.611, 13.331], [8.198, 4.75, 6.114], [9.816, 9.944, 7.118], [5.176, 10.099, 6.476], [4.969, 8.501, 6.698], [7.59, 0.715, 6.01], [5.479, 1.715, 11.093], [7.302, 6.466, 9.72], [8.616, 7.689, 7.242], [7.056, 7.771, 12.196], [1.191, 3.734, 11.311], [0.136, 7.941, 10.656], [2.608, 6.528, 8.373], [7.627, 4.013, 10.303], [9.007, 10.452, 5.793], [8.198, 3.524, 12.821], [2.428, 4.663, 10.506], [7.811, 0.185, 9.744], [2.798, 10.4, 11.72], [3.49, 7.952, 6.254], [5.11, 8.612, 14.579], [9.345, 7.255, 11.315], [9.254, 0.925, 9.605], [5.113, 0.766, 12.404], [8.546, 9.016, 5.041], [0.188, 3.173, 10.115], [6.987, 0.029, 8.393], [0.841, 7.789, 6.897], [8.214, 6.169, 5.271], [1.482, 3.083, 5.667], [3.895, 6.949, 10.43], [4.323, 9.936, 11.996], [6.249, 7.796, 5.96], [5.566, 3.624, 6.915], [2.526, 6.186, 9.925], [6.268, 9.682, 14.958], [1.398, 0.963, 9.537], [2.477, 4.132, 6.435], [10.492, 2.224, 7.61], [4.43, 1.8, 9.929], [4.992, 9.294, 10.668], [2.707, 9.167, 9.441], [5.765, 7.106, 14.373], [5.664, 2.043, 7.228], [4.088, 3.887, 6.287], [4.992, 8.235, 8.287], [1.859, 10.167, 10.427], [6.736, 4.058, 5.867], [0.451, 4.717, 12.353], [9.41, 3.754, 5.684], [3.568, 0.347, 21.945], [8.941, 1.031, 19.151], [2.156, 5.604, 22.43], [3.914, 8.679, 15.632], [1.787, 2.216, 20.264], [8.777, 2.106, 23.91], [8.778, 9.101, 23.911], [4.758, 8.856, 19.67], [1.041, 0.355, 22.145], [6.292, 3.856, 22.145], [0.719, 9.105, 23.957], [7.323, 9.399, 16.689], [10.072, 0.354, 23.537], [8.209, 6.096, 14.131], [4.991, 6.127, 19.846], [2.157, 9.104, 22.43], [8.736, 8.32, 16.006], [8.778, 5.606, 23.912], [5.728, 0.108, 17.908], [1.612, 3.946, 19.188], [8.035, 6.617, 18.192], [8.383, 0.382, 17.425], [3.522, 4.152, 18.768], [7.318, 9.156, 20.193], [3.303, 7.224, 19.863], [8.248, 4.639, 18.772], [8.82, 7.349, 21.952], [3.527, 9.102, 23.903], [8.82, 0.35, 21.954], [0.718, 2.105, 23.958], [4.995, 3.916, 19.998], [2.175, 8.988, 20.355], [10.284, 3.8, 16.711], [6.293, 0.357, 22.144], [3.567, 3.851, 21.947], [1.039, 3.854, 22.142], [4.82, 7.354, 23.532], [6.069, 8.044, 17.514], [7.408, 9.105, 22.438], [2.155, 2.105, 22.43], [7.487, 5.687, 20.383], [5.966, 2.104, 23.958], [4.652, 1.912, 19.97], [6.438, 3.802, 18.713], [7.333, 1.592, 20.223], [4.82, 0.353, 23.53], [10.072, 3.854, 23.536], [9.662, 4.552, 13.842], [9.424, 2.804, 18.555], [1.042, 7.354, 22.144], [6.293, 7.356, 22.146], [4.222, 9.111, 17.602], [4.82, 3.854, 23.531], [5.967, 5.604, 23.959], [2.048, 5.703, 20.315], [5.755, 0.297, 19.908], [2.937, 7.633, 17.988], [7.407, 2.105, 22.436], [3.525, 2.102, 23.9], [3.527, 5.606, 23.902], [0.72, 5.603, 23.956], [10.072, 7.353, 23.536], [2.878, 0.098, 17.866], [6.606, 7.357, 19.465], [3.569, 7.35, 21.945], [1.521, 3.092, 17.357], [10.11, 2.914, 14.844], [8.817, 3.853, 21.954], [7.407, 5.605, 22.439], [5.967, 9.106, 23.958], [1.963, 0.323, 19.578], [0.125, 10.49, 19.174], [3.607, 5.414, 13.081], [8.159, 0.786, 13.497], [1.924, 1.345, 14.235], [2.968, 2.912, 9.386], [10.485, 5.033, 18.469], [0.999, 8.108, 16.138], [10.234, 7.667, 19.658], [2.074, 2.604, 11.925], [8.545, 6.393, 16.214], [4.576, 2.457, 16.927], [10.453, 5.47, 15.481], [5.701, 3.127, 11.844], [8.334, 4.471, 16.74]]}, "structure_after_r2SCAN": {"cell_angstrom": [10.5, 10.5, 29.0], "elements": "O O O Si O O Si O O Si Si Si O O Si Si O Si O Si O Si Si Si O O Si O Si O O O Si Si O O Si O O Si O O Si O O O O O O O O O O Si O Si Si O O Si O O O O O O O O Si O O O O Hf Hf O O O O O O O O Hf Hf O O Hf O O O Hf O O O O Hf Hf O O O O Hf O Hf O O O Hf O Hf Hf O O O O O Hf Hf Hf O O O Hf Hf O O Hf O Hf O O O Hf O Hf O O O O Hf O Hf O Rb Rb Rb Mg O Rb Rb O Mg Rb O O O", "tags": "0110111100111100010000100000110111010111101111010000110011100111100010102121122122212112121111111122221112222122121112211221221112222211211222111111111111111", "positions_angstrom": [[9.99, 1.163, 5.238], [6.957, 1.084, 10.747], [4.21, 8.885, 13.34], [6.334, 0.602, 7.028], [10.253, 8.224, 9.142], [6.394, 5.287, 12.242], [7.039, 3.88, 11.762], [0.62, 9.391, 11.15], [8.33, 4.993, 7.731], [7.31, 4.896, 8.995], [0.009, 1.796, 9.174], [4.167, 8.325, 9.664], [7.91, 9.105, 10.258], [1.352, 6.881, 10.737], [10.016, 8.405, 7.619], [2.273, 7.023, 6.848], [2.165, 5.665, 5.95], [7.832, 7.581, 10.807], [5.89, 4.426, 8.314], [10.462, 2.546, 6.027], [2.137, 4.033, 8.02], [7.879, 7.685, 5.805], [6.845, 6.437, 13.293], [8.198, 4.75, 6.114], [9.816, 9.944, 7.118], [5.176, 10.099, 6.476], [4.969, 8.501, 6.698], [7.59, 0.715, 6.01], [5.447, 1.615, 11.087], [7.322, 6.431, 9.736], [8.616, 7.689, 7.242], [7.088, 7.672, 12.257], [1.17, 3.691, 11.33], [0.149, 7.92, 10.645], [2.608, 6.528, 8.373], [7.639, 3.925, 10.234], [9.007, 10.452, 5.793], [8.145, 3.375, 12.783], [2.4, 4.615, 10.507], [7.797, 0.14, 9.766], [2.816, 10.35, 11.713], [3.49, 7.952, 6.254], [4.925, 8.265, 14.667], [9.364, 7.24, 11.313], [9.25, 0.866, 9.582], [5.111, 0.702, 12.43], [8.546, 9.016, 5.041], [0.195, 3.111, 10.116], [6.987, 0.029, 8.393], [0.841, 7.789, 6.897], [8.214, 6.169, 5.271], [1.482, 3.083, 5.667], [3.916, 6.87, 10.402], [4.312, 9.857, 12.095], [6.249, 7.796, 5.96], [5.566, 3.624, 6.915], [2.53, 6.135, 9.925], [6.135, 9.188, 15.212], [1.401, 0.917, 9.515], [2.477, 4.132, 6.435], [10.492, 2.224, 7.61], [4.377, 1.672, 9.926], [4.979, 9.171, 10.78], [2.744, 9.139, 9.43], [5.546, 6.809, 14.201], [5.664, 2.043, 7.228], [4.088, 3.887, 6.287], [4.992, 8.235, 8.287], [1.895, 10.132, 10.416], [6.736, 4.058, 5.867], [0.412, 4.67, 12.36], [9.41, 3.754, 5.684], [3.251, -0.676, 22.079], [8.701, 0.322, 19.329], [1.839, 4.581, 22.564], [3.741, 8.084, 15.715], [1.443, 1.205, 20.388], [8.46, 1.082, 24.044], [8.462, 8.078, 24.045], [4.435, 7.853, 19.815], [0.724, -0.669, 22.279], [5.975, 2.832, 22.279], [0.402, 8.082, 24.091], [7.035, 8.787, 16.991], [9.755, -0.67, 23.671], [8.034, 5.846, 14.197], [4.619, 5.14, 19.909], [1.84, 8.081, 22.565], [8.496, 7.673, 16.524], [8.46, 4.582, 24.046], [5.403, -0.78, 18.129], [1.167, 2.978, 19.326], [7.637, 5.613, 18.303], [8.019, -0.062, 17.547], [3.124, 3.057, 19.002], [6.984, 8.138, 20.327], [2.926, 6.225, 19.976], [7.832, 3.656, 18.844], [8.503, 6.325, 22.087], [3.21, 8.079, 24.037], [8.503, -0.674, 22.088], [0.401, 1.082, 24.092], [4.675, 2.945, 20.131], [1.802, 7.958, 20.474], [10.194, 3.442, 16.693], [5.976, -0.667, 22.279], [3.25, 2.828, 22.081], [0.722, 2.831, 22.276], [4.503, 6.331, 23.666], [5.817, 7.227, 17.628], [7.091, 8.082, 22.572], [1.838, 1.082, 22.564], [7.092, 4.634, 20.478], [5.649, 1.081, 24.092], [4.397, 0.957, 20.205], [6.064, 2.828, 18.706], [7.041, 0.599, 20.362], [4.503, -0.67, 23.665], [9.755, 2.83, 23.67], [9.589, 4.378, 13.825], [9.317, 2.143, 19.076], [0.725, 6.33, 22.278], [5.976, 6.332, 22.281], [3.93, 8.151, 17.761], [4.503, 2.831, 23.665], [5.65, 4.58, 24.093], [1.695, 4.702, 20.439], [5.426, -0.688, 20.13], [2.686, 6.642, 18.06], [7.09, 1.082, 22.571], [3.208, 1.079, 24.035], [3.21, 4.582, 24.036], [0.403, 4.58, 24.091], [9.755, 6.33, 23.67], [2.547, -0.89, 18.1], [6.232, 6.39, 19.587], [3.252, 6.327, 22.08], [1.151, 2.277, 17.391], [10.067, 2.707, 14.678], [8.5, 2.829, 22.088], [7.09, 4.582, 22.573], [5.65, 8.083, 24.092], [1.556, -0.687, 19.77], [-0.271, 9.546, 19.219], [3.672, 4.872, 13.195], [7.46, 1.33, 14.798], [1.49, 0.924, 13.992], [2.93, 2.836, 9.38], [10.337, 4.373, 18.449], [0.68, 7.732, 16.442], [9.813, 6.759, 19.796], [2.076, 2.566, 11.944], [8.254, 5.75, 16.414], [3.946, 1.382, 17.14], [10.208, 5.172, 15.593], [5.653, 3.055, 11.782], [8.187, 3.59, 16.752]]}, "run_times": ["melt and quench of 2 cells with the learned potential PET-MAD, 64 runs (157 atoms): 2,213 to 6,063 s each on 4 vCPUs (AMD EPYC, Intel Xeon).", "r²SCAN relaxation, 122 runs (157 atoms): 121 to 1,077 s each on 16 vCPUs (AMD EPYC, Intel Xeon).", "HSE06 single point, 4 runs (157 atoms): 434 to 821 s each on 16 vCPUs (AMD EPYC, Intel Xeon)."]}